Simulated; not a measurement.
{"formula": "Ba3Fe2O8", "space_group": "C2/m", "property": "lattice thermal conductivity", "of": {"temperature_K": 300}, "method": {"name": "harmonic phonons by finite displacements in r²SCAN+U", "program": "Our DFT code for the forces and phonopy 4.13 for the interpolation, with our own scripts for the force constants and sums", "known_error": "In our tests of r²SCAN, 11 of 136 crystals with a measured structure had an imaginary mode, and in 7 crystals whose lowest mode was at 20i to 73i cm⁻¹, VASP's lay within 9 cm⁻¹ of it."}, "notes": ["Wavevectors q are in the reciprocal axes of the conventional cell.", "The remaining notes are on the crystal's structure and ground state.", "In our tests on oxides, the gap in r²SCAN with a U missed measured ones by 0.5 eV on average, and was about as often too wide as too narrow.", "r²SCAN+U can choose the wrong magnetic order, or give one to a crystal that really has none.", "With a U, an order of the d orbitals can distort a crystal far more than it really does."], "caution": "Some of these results are doubtful; see the notes after them.", "values": {"conductivity_W_per_m_K": null}, "structure": {"cell": {"a": 9.848, "b": 5.722, "c": 7.851, "beta": 113.52}, "sites": [["Ba", "2a", 0, 0, 0], ["Ba", "4i", 0.2068, 0, 0.6219], ["Fe", "4i", 0.4074, 0, 0.2189], ["O", "4i", 0.2673, 0, 0.295], ["O", "4i", 0.3089, 0, 0.9842], ["O", "8j", 0.0257, 0.2681, 0.3084]], "relaxed_in": "r²SCAN+U (U = 2.5 eV on Fe)", "starting_structure": "a guess, made by putting other elements into another crystal's structure, and relaxing or resizing it with learned potentials"}, "ground_state": {"method": "r²SCAN+U", "program": "our DFT code", "energy_above_hull_meV_per_atom": 106, "magnetic_order": "antiferromagnetic"}, "notes_on_the_results": {"notes": ["No conductivity was calculated, since the Boltzmann equation needs every phonon to be real.", "There are imaginary modes at 2 of the 6 wavevectors that were calculated. The lowest calculated mode is 32i cm⁻¹ at q = (1, 0, 1/2). It has 95% of its kinetic energy on O, and moves the atoms mostly along b. O moves furthest. So the crystal would distort at 0 K, unless zero-point motion prevents it. Heat can make such a structure stable, which harmonic phonons can't show.", "Its d or f orbitals are ordered, and how its modes split depends on which of their states the search found.", "The remaining notes are on the crystal's structure and ground state.", "The crystal's relaxation began in space group R-3m with 13 atoms in the primitive cell, and didn't keep that symmetry."]}, "run_times": {"this_property": ["Our DFT code, r²SCAN+U single point, 108 runs (spin-polarised): from 37 s (13 atoms, 360 k-points) to 2.7 min (26 atoms, 180 k-points) on 16 vCPUs (AMD EPYC), summing to 2.8 h.", "Our DFT code, PBEsol+U single point, 9 runs (13 atoms, spin-polarised): from 9 s (30 k-points, light settings) to 44 s (192 k-points) on 4 vCPUs (AMD EPYC), summing to 2.5 min.", "Our DFT code, PBEsol+U single point (13 atoms, 240 k-points, spin-polarised): 17 s on 16 vCPUs (AMD EPYC).", "Our DFT code, PBEsol+U search for the lowest filling of the orbitals, 2 runs (13 atoms, 15 k-points, spin-polarised, light settings): 8 to 10 s each on 4 vCPUs (AMD EPYC).", "Our DFT code, PBEsol+U relaxation (13 atoms, 96 k-points, spin-polarised, 8 steps): 21 s on 16 vCPUs (AMD EPYC).", "Our DFT code, PBEsol+U single point with band energies, 3 runs (13 atoms, 192 k-points, spin-polarised): from 15 s (bands at 42 k-points) to 32 s (bands at 172 k-points) on 16 vCPUs (AMD EPYC), summing to 65 s.", "Our DFT code, PBEsol+U DFPT permittivity and Born charges with their ground state (13 atoms, 192 k-points, further k-points of its own for the field's response, spin-polarised): 98 s on 16 vCPUs (AMD EPYC).", "phonopy, phonon spectrum and thermal properties from given force constants (13 atoms): 12 s on 4 vCPUs (Intel Xeon).", "phonopy, phonon density of states from given force constants (13 atoms): 5 s on 4 vCPUs (Intel Xeon).", "Together these used 46 vCPU-hours."]}}